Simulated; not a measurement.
{"formula": "PtCuAu3", "space_group": "C2/c", "property": "relaxed structure and formation energy", "method": {"name": "r²SCAN", "program": "dft", "known_error": "On alloys and other crystals with few anions or none in our tests, it missed measured formation enthalpies by 0.05 eV per atom and volumes by 1.5% on average. Its competing phases and elements may have used any of our builds. Put on one zero, their energies agreed within 0.13 meV per atom in nine of ten, but about one magnetic run in fifty ended in another state."}, "notes": ["A learned potential took the relaxation's first steps, and DFT finished it. No distortion of lower symmetry was looked for, except any that an order of spins or orbitals brings, so the crystal may be unstable against one.", "The values with spin–orbit coupling rest on a further run, with no atom moved. All the others leave it out.", "The hull is built from a list of measured and predicted phases of these elements, in the same method. Most of those were relaxed by a learned potential and then loosely by DFT, which in a few left the potential's cell as it was.", "In our tests the cohesive energies of 22 transition metals missed by 0.4 eV per atom on average, and a compound carries its elements' errors in proportion.", "The states at the Fermi level are averaged over about 0.1 eV.", "A label such as Au1 counts that element's sites, in the structure's order.", "The formation energy is relative to fcc Pt, fcc Cu and fcc Au.", "Our list of phases has no other structure of this formula, so none was compared."], "structure": {"cell": {"a": 4.81, "b": 14.45, "c": 4.825, "beta": 107.62}, "sites": [["Pt", "4e", 0, 0.1521, 0.25], ["Cu", "4e", 0, 0.3448, 0.25], ["Au", "4e", 0, 0.5536, 0.25], ["Au", "4e", 0, 0.7505, 0.25], ["Au", "4e", 0, 0.9469, 0.25]], "relaxed_in": "r²SCAN", "before_relaxation": {"source": "a calculated one from the Alexandria database", "space_group": "C2/c", "cell": {"a": 4.831, "b": 14.654, "c": 4.876, "beta": 106.27}, "sites": [["Pt", "4e", 0, 0.1517, 0.25], ["Cu", "4e", 0, 0.3444, 0.25], ["Au", "4e", 0, 0.5541, 0.25], ["Au", "4e", 0, 0.7509, 0.25], ["Au", "4e", 0, 0.947, 0.25]]}}, "values": {"formation_energy_eV_per_atom": -0.01, "energy_above_hull_meV_per_atom": 64, "cohesive_energy_eV_per_atom": 3.98, "band_gap_eV": 0.0, "states_at_fermi_level_per_eV_per_atom": 0.32, "unenhanced_sommerfeld_coefficient_mJ_per_K2_per_mol_of_atoms": 0.75, "density_g_per_cm3": 17.65, "volume_Å3_per_atom": 15.98, "magnetic_order": "none", "formation_energy_with_spin_orbit_eV_per_atom": -0.014, "band_gap_with_spin_orbit_eV": 0.0, "states_at_fermi_level_with_spin_orbit_per_eV_per_atom": 0.35, "dimensions_of_bonding": 3, "is_polar": false, "nearest_neighbours_Å": {"Cu–Au": 2.76, "Pt–Au": 2.79, "Pt–Cu": 2.79}, "neighbours": {"Pt": "3 Cu (1 at 2.79 and 2 at 2.84 Å) and 9 Au (6 at 2.79, 2 at 2.80 and 1 at 2.96 Å) [cuboctahedron]", "Cu": "9 Au at 2.76 to 3.02 Å and 3 Pt (1 at 2.79 and 2 at 2.84 Å) [cuboctahedron]", "Au1": "2 Pt at 2.79 Å, 3 Cu (2 at 2.82 and 1 at 3.02 Å) and 7 Au at 2.84 to 2.87 Å [cuboctahedron]", "Au2": "4 Cu (2 at 2.76 and 2 at 2.78 Å), 4 Pt at 2.79 Å and 4 Au (3 at 2.84 and 1 at 2.85 Å) [cuboctahedron]", "Au3": "3 Pt (2 at 2.80 and 1 at 2.96 Å), 2 Cu at 2.82 Å and 7 Au (3 at 2.84 and 4 at 2.86 Å) [cuboctahedron]"}, "shortest_distances_of_other_pairs_Å": {"Cu–Cu": 3.95}, "lowest_mixture_of_other_formulas": [{"formula": "Au", "share_of_atoms": 0.6}, {"formula": "PtCu", "space_group": "R-3m", "share_of_atoms": 0.4, "formation_energy_eV_per_atom": -0.184, "structure_is_from": "the Materials Project"}], "energy_above_that_mixture_meV_per_atom": 64}, "notes_on_the_results": {"notes": ["No lower state came from starting with parallel spins."]}, "run_times": {"relaxation_and_ground_state": ["The learned potential PET-MAD, first guess at the structure, which DFT may not use (10 atoms): 9 s on 4 vCPUs (AMD EPYC).", "r²SCAN single point, 2 runs (10 atoms): 22 s (240 k-points, light settings) and 24 s (60 k-points, spin-polarised) on 4 vCPUs (Intel Xeon).", "r²SCAN single point, 3 runs (10 atoms): from 8 s to 17 s (both of those: 240 k-points, spin-polarised, light settings) on 16 vCPUs, summing to 36 s.", "r²SCAN relaxation, 2 runs (10 atoms): 12 s (240 k-points, 6 steps) and 24 s (600 k-points, 5 steps) on 16 vCPUs.", "r²SCAN single point with band energies (10 atoms, 320 k-points, bands at 465 k-points): 19 s on 16 vCPUs (AMD EPYC).", "r²SCAN single point with density of states (10 atoms, 100 k-points, 800-point k-mesh for the density of states): 35 s on 16 vCPUs (Intel Xeon).", "r²SCAN+SOC single point with density of states (10 atoms, 100 k-points, 800-point k-mesh for the density of states): 95 s on 16 vCPUs (Intel Xeon).", "Together these used 63 vCPU-minutes."]}}